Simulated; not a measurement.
{"material": "TiAl₃ on 3C-SiC(110)", "family": "contacts to silicon carbide", "design": {"semiconductor": "3C-SiC", "face": "(110)", "contact": "TiAl3"}, "name": "TiAl₃ on 3C-SiC(110)", "semiconductor": "3C-SiC", "semiconductor_face": "(110)", "contact": "TiAl3", "contact_structure": "D0₂₂", "contact_space_group": "I4/mmm", "spin": "none, so any magnetic order is left out", "terminating_element": null, "segregated_element": null, "method": "Periodic cells of alternating semiconductor and contact, each with two interfaces and its own orientation of the contact, which takes the strain. The learned potential PET-MAD chose each cell's endings and arrangement. Our DFT code then relaxed all but the semiconductor's middle in r²SCAN (PAW, 480 eV). A barrier joins r²SCAN's Fermi level to the bulk's HSE06 band edges through the electrostatic potential in that middle, with spin–orbit coupling in the valence edge. It and the interface energy are means of the cell's two interfaces. The interface energy is against the bulk semiconductor and the strained contact, whose strain energy is the learned potential's, at the chemical potentials given, which are in the middle of any range that is left free, and against the pure element for any added atoms. That with no reservoir has each cell at the potentials that favour it least, of those that the two crystals allow. A relaxation has settled once its forces are under 0.12 eV/Å and the next step promises under 0.03 eV, or once they are under 0.35 eV/Å and two steps have gained under 0.03 eV.", "check_against_measurements": {"summary": "This method failed its comparison with measurements on such contacts. Against 8 published barriers of cleanly laid or reacted contacts on bare 6H-SiC, it was 0.39 eV off (root mean square), and 0.18 eV too high on average. Seven more, on oxygen-covered 3C-SiC, were 0.71 eV too low. Over all 15, the difference between two contacts was 0.51 eV off, which is worse than the 0.41 eV of predicting none, and had the right sign in only 12 of 23 pairs that differ by 0.2 eV or more. Most compounds, and interface energies, are unchecked. The calculated gaps are 0.11 to 0.14 eV under the measured ones in Hara's thesis (Kyoto University). So these values are this method's, and aren't known to be a real contact's.", "properties": {}}, "notes": ["every interface is clean and at 0 K; the search lets the outer 3 to 4 Å of each crystal mix, which for a reactive metal can take up most or all of the contact, as that may be only 11 Å thick", "the search is short and can miss the lowest arrangement, and the barriers have no image lowering or band bending", "the k-mesh is shifted to leave out the zone's centre, so states at a band's very edge aren't sampled; a negative barrier means that the Fermi level lies in the band, and its size is rough", "VASP supplied the band edges' small steps from the k-mesh to the true extrema, and the spin–orbit shift"], "electron_barrier_eV": 0.63, "hole_barrier_eV": 1.59, "hse06_band_gap_eV": 2.22, "interface_energy_J_per_m2": 2.42, "interface_energy_with_no_reservoir_J_per_m2": 2.47, "values_are": "means over the cells", "cells_without_a_result": 0, "barrier_standard_error_eV": 0.19, "barrier_standard_error_is": "from the 0.27 eV by which such a contact's cells usually scatter", "chemical_potentials_against_the_elements_eV": {"Si": -0.36, "C": -0.36, "Ti": -0.87, "Al": -0.29}, "cells": [{"contact_face": "(110)", "contact_strains_percent": [1.8, -5.2], "area_angstrom2": 67.0, "formula": "C65Al45Si65Ti14", "electron_barrier_eV": 0.44, "hole_barrier_eV": 1.78, "interface_energy_J_per_m2": 2.43, "rough_electron_barriers_at_the_semiconductors_upper_and_lower_faces_from_the_field_in_its_middle_eV": [0.54, 0.35], "k_mesh": [6, 2, 1], "largest_force_eV_per_angstrom": 0.074, "relaxation_settled": true, "thickest_mixed_layer_angstrom": 0.0, "contact_atoms": 59, "contact_atoms_over_3.6_angstrom_from_the_semiconductors": 42, "structure_from_the_learned_potential": {"lattice_angstrom": [[3.079, 4.354, 0.0], [-9.236, 8.707, 0.0], [1.409, -4.812, 34.041]], "species": ["Al", "Al", "Al", "Al", "Al", "Al", "Ti", "Ti", "Ti", "Al", "Al", "Al", "Al", "Al", "Al", "C", "C", "C", "C", "Si", "Si", "Si", "Si", "Si", "C", "Si", "Si", "Si", "Si", "C", "C", "C", "C", "C", "Si", "C", "C", "C", "C", "Si", "Si", "Si", "Si", "Si", "C", "Si", "C", "Si", "C", "Si", "C", "Si", "C", "Si", "C", "Si", "C", "Si", "C", "Si", "C", "Si", "C", "Si", "C", "Si", "C", "Si", "C", "Si", "C", "Si", "C", "Si", "C", "Si", "C", "Si", "C", "Si", "C", "Si", "C", "Si", "C", "Si", "C", "Si", "C", "Si", "C", "Si", "C", "Si", "C", "Si", "C", "Si", "C", "Si", "C", "Si", "C", "Si", "C", "Si", "C", "Si", "C", "Si", "C", "Si", "C", "Si", "C", "Si", "C", "Si", "C", "Si", "C", "Si", "C", "Si", "C", "C", "C", "C", "Si", "Si", "Si", "Si", "C", "Si", "C", "C", "Si", "C", "Si", "Si", "Si", "C", "C", "Si", "C", "Al", "Al", "Al", "Al", "Al", "Ti", "Ti", "Al", "Al", "Al", "Al", "Al", "Al", "Al", "Al", "Al", "Al", "Ti", "Ti", "Ti", "Al", "Al", "Al", "Al", "Al", "Al", "Al", "Al", "Al", "Ti", "Ti", "Ti", "Al", "Al", "Al", "Al", "Al", "Al", "Al", "Al", "Al", "Ti", "Ti", "Ti"], "cartesian_positions_angstrom": [[-7.186, 11.338, -13.917], [0.01, 6.922, -13.827], [-5.208, 6.948, -13.847], [-8.74, 9.222, -13.797], [-1.564, 4.776, -13.767], [-3.636, 9.223, -13.759], [-6.195, 9.061, -12.394], [-4.187, 4.673, -12.309], [1.14, 4.759, -12.289], [-3.489, 7.374, -12.06], [-5.462, 11.706, -12.044], [-1.6, 3.071, -11.729], [1.004, 2.13, -11.654], [-1.216, 6.293, -11.611], [-6.097, 6.474, -11.34], [1.51, 5.487, -10.127], [-4.557, 9.84, -10.08], [-4.671, 5.427, -10.067], [-7.68, 9.778, -10.055], [-0.023, 0.019, -10.037], [-3.08, 8.641, -9.952], [-3.056, 4.426, -9.941], [-0.03, 4.399, -9.931], [-6.102, 8.764, -9.927], [-1.531, 5.468, -9.85], [-1.554, 2.172, -8.535], [-4.621, 10.903, -8.513], [-7.684, 10.873, -8.503], [-4.617, 6.5, -8.499], [-6.167, 11.974, -8.496], [0.01, 3.231, -8.474], [-6.139, 7.61, -8.465], [-3.083, 3.277, -8.45], [-3.092, 7.583, -8.421], [-1.531, 6.55, -8.395], [1.536, 5.442, -6.968], [-4.621, 9.811, -6.953], [-7.691, 9.791, -6.951], [-4.624, 5.432, -6.941], [-0.002, 0.004, -6.946], [0.002, 4.345, -6.924], [-3.091, 8.712, -6.914], [-6.152, 8.711, -6.92], [-3.071, 4.36, -6.906], [-1.531, 5.439, -6.888], [-4.621, 10.889, -5.393], [-6.156, 7.62, -5.392], [-1.537, 6.534, -5.368], [-3.077, 3.262, -5.383], [-4.619, 6.528, -5.391], [-3.082, 7.619, -5.384], [-7.694, 10.881, -5.395], [-6.159, 11.977, -5.401], [-1.539, 2.172, -5.4], [0.003, 3.257, -5.392], [-6.157, 8.708, -3.848], [-4.618, 9.796, -3.848], [-3.079, 4.354, -3.848], [-1.539, 5.442, -3.848], [-3.079, 8.708, -3.848], [-4.618, 5.442, -3.848], [-9.236, 8.708, -3.848], [-7.696, 9.796, -3.848], [0.0, 4.354, -3.848], [1.539, 5.442, -3.848], [-4.618, 10.884, -2.309], [-6.157, 7.619, -2.309], [-1.539, 6.531, -2.309], [-3.079, 3.265, -2.309], [-4.618, 6.531, -2.309], [-3.079, 7.619, -2.309], [-7.696, 10.884, -2.309], [-6.157, 11.973, -2.309], [-1.539, 2.177, -2.309], [0.0, 3.265, -2.309], [-6.157, 8.708, -0.77], [-4.618, 9.796, -0.77], [-3.079, 4.354, -0.77], [-1.539, 5.442, -0.77], [-3.079, 8.708, -0.77], [-4.618, 5.442, -0.77], [-9.236, 8.708, -0.77], [-7.696, 9.796, -0.77], [0.0, 4.354, -0.77], [1.539, 5.442, -0.77], [-4.618, 10.884, 0.77], [-6.157, 7.619, 0.77], [-1.539, 6.531, 0.77], [-3.079, 3.265, 0.77], [-4.618, 6.531, 0.77], [-3.079, 7.619, 0.77], [-7.696, 10.884, 0.77], [-6.157, 11.973, 0.77], [-1.539, 2.177, 0.77], [0.0, 3.265, 0.77], [-6.157, 8.708, 2.309], [-4.618, 9.796, 2.309], [-3.079, 4.354, 2.309], [-1.539, 5.442, 2.309], [-3.079, 8.708, 2.309], [-4.618, 5.442, 2.309], [-9.236, 8.708, 2.309], [-7.696, 9.796, 2.309], [0.0, 4.354, 2.309], [1.539, 5.442, 2.309], [-4.618, 10.884, 3.848], [-6.157, 7.619, 3.848], [-1.539, 6.531, 3.848], [-3.079, 3.265, 3.848], [-4.618, 6.531, 3.848], [-3.079, 7.619, 3.848], [-7.696, 10.884, 3.848], [-6.157, 11.973, 3.848], [-1.539, 2.177, 3.848], [0.0, 3.265, 3.848], [-6.15, 8.717, 5.372], [-4.621, 9.808, 5.382], [-3.085, 4.348, 5.377], [-1.541, 5.423, 5.376], [-3.088, 8.707, 5.383], [-4.622, 5.43, 5.393], [-9.234, 8.719, 5.402], [-7.69, 9.807, 5.416], [0.008, 4.349, 5.395], [1.541, 5.448, 5.401], [-6.143, 7.603, 6.885], [-3.107, 3.238, 6.901], [-3.08, 7.582, 6.907], [-4.613, 10.916, 6.922], [-1.552, 6.498, 6.917], [-1.547, 2.189, 6.948], [-4.622, 6.501, 6.942], [0.013, 3.255, 6.964], [-7.673, 10.888, 6.984], [-6.154, 12.015, 6.974], [-4.578, 9.794, 8.373], [-6.083, 8.729, 8.362], [-1.588, 5.396, 8.416], [-3.098, 8.689, 8.424], [-3.096, 4.325, 8.423], [-0.016, 4.41, 8.461], [1.492, 5.533, 8.524], [-4.64, 5.426, 8.524], [-0.021, 0.103, 8.543], [-7.639, 9.784, 8.566], [-7.112, 11.266, 9.904], [-4.808, 7.045, 9.915], [-2.151, 2.385, 10.092], [-2.184, 6.194, 10.153], [-4.555, 10.429, 10.266], [-4.616, 4.382, 10.681], [-6.948, 8.71, 10.793], [-0.007, 3.907, 11.0], [2.896, 4.34, 12.105], [-4.291, 8.622, 12.125], [-5.841, 6.467, 12.175], [-2.317, 4.327, 12.194], [-0.642, 6.468, 12.22], [1.381, 2.08, 12.292], [-6.812, 8.651, 13.51], [0.449, 4.351, 13.573], [-1.71, 8.678, 13.466], [-1.142, 2.216, 13.412], [-3.22, 6.499, 13.422], [-5.305, 10.862, 13.415], [2.946, 4.351, 14.82], [-2.195, 4.344, 14.85], [-4.259, 8.684, 14.803], [1.411, 2.168, 14.913], [-0.656, 6.516, 14.876], [-5.792, 6.502, 14.852], [-5.269, 10.863, 16.188], [-1.168, 2.157, 16.229], [-3.226, 6.508, 16.204], [0.364, 4.337, 16.237], [-1.686, 8.684, 16.189], [-6.813, 8.69, 16.213], [1.394, 2.157, 17.559], [-0.662, 6.508, 17.54], [-5.792, 6.506, 17.502], [2.928, 4.338, 17.586], [-2.203, 4.333, 17.605], [-4.256, 8.687, 17.564], [-6.822, 8.688, 18.924], [0.374, 4.324, 18.957], [-1.687, 8.683, 18.909], [-1.178, 2.16, 19.012], [-3.244, 6.524, 18.977], [-5.279, 10.868, 18.934]]}, "structure_relaxed_in_r2scan": {"lattice_angstrom": [[3.079, 4.354, 0.0], [-9.236, 8.707, 0.0], [1.384, -4.794, 34.021]], "species": ["Al", "Al", "Al", "Al", "Al", "Al", "Ti", "Ti", "Ti", "Al", "Al", "Al", "Al", "Al", "Al", "C", "C", "C", "C", "Si", "Si", "Si", "Si", "Si", "C", "Si", "Si", "Si", "Si", "C", "C", "C", "C", "C", "Si", "C", "C", "C", "C", "Si", "Si", "Si", "Si", "Si", "C", "Si", "C", "Si", "C", "Si", "C", "Si", "C", "Si", "C", "Si", "C", "Si", "C", "Si", "C", "Si", "C", "Si", "C", "Si", "C", "Si", "C", "Si", "C", "Si", "C", "Si", "C", "Si", "C", "Si", "C", "Si", "C", "Si", "C", "Si", "C", "Si", "C", "Si", "C", "Si", "C", "Si", "C", "Si", "C", "Si", "C", "Si", "C", "Si", "C", "Si", "C", "Si", "C", "Si", "C", "Si", "C", "Si", "C", "Si", "C", "Si", "C", "Si", "C", "Si", "C", "Si", "C", "Si", "C", "Si", "C", "C", "C", "C", "Si", "Si", "Si", "Si", "C", "Si", "C", "C", "Si", "C", "Si", "Si", "Si", "C", "C", "Si", "C", "Al", "Al", "Al", "Al", "Al", "Ti", "Ti", "Al", "Al", "Al", "Al", "Al", "Al", "Al", "Al", "Al", "Al", "Ti", "Ti", "Ti", "Al", "Al", "Al", "Al", "Al", "Al", "Al", "Al", "Al", "Ti", "Ti", "Ti", "Al", "Al", "Al", "Al", "Al", "Al", "Al", "Al", "Al", "Ti", "Ti", "Ti"], "cartesian_positions_angstrom": [[-7.188, 11.295, -13.928], [-0.016, 6.858, -13.807], [-5.227, 6.916, -13.852], [-8.735, 9.193, -13.835], [-1.569, 4.666, -13.781], [-3.662, 9.179, -13.775], [-6.171, 9.054, -12.389], [-4.241, 4.612, -12.267], [1.177, 4.692, -12.26], [-3.534, 7.342, -12.059], [-5.514, 11.752, -12.07], [-1.663, 2.957, -11.662], [0.975, 2.089, -11.67], [-1.295, 6.151, -11.67], [-6.183, 6.44, -11.37], [1.518, 5.508, -10.106], [-4.55, 9.81, -10.062], [-4.658, 5.433, -10.067], [-7.689, 9.774, -10.045], [-0.025, 0.008, -10.037], [-3.064, 8.625, -9.973], [-3.041, 4.429, -9.943], [-0.025, 4.403, -9.948], [-6.113, 8.735, -9.935], [-1.521, 5.471, -9.849], [-1.547, 2.189, -8.516], [-4.62, 10.896, -8.509], [-7.687, 10.876, -8.501], [-4.611, 6.503, -8.498], [-6.168, 11.971, -8.491], [0.016, 3.244, -8.468], [-6.14, 7.61, -8.451], [-3.075, 3.286, -8.438], [-3.079, 7.586, -8.43], [-1.517, 6.553, -8.396], [1.541, 5.446, -6.961], [-4.619, 9.808, -6.947], [-7.692, 9.791, -6.947], [-4.62, 5.437, -6.939], [-0.001, 0.002, -6.945], [0.007, 4.35, -6.925], [-3.085, 8.712, -6.92], [-6.153, 8.712, -6.917], [-3.067, 4.366, -6.907], [-1.526, 5.444, -6.886], [-4.619, 10.889, -5.394], [-6.155, 7.62, -5.387], [-1.534, 6.534, -5.37], [-3.075, 3.267, -5.38], [-4.618, 6.53, -5.392], [-3.08, 7.62, -5.386], [-7.695, 10.881, -5.396], [-6.158, 11.977, -5.398], [-1.537, 2.175, -5.398], [0.005, 3.261, -5.39], [-6.157, 8.708, -3.848], [-4.618, 9.796, -3.848], [-3.079, 4.354, -3.848], [-1.539, 5.442, -3.848], [-3.079, 8.708, -3.848], [-4.618, 5.442, -3.848], [-9.236, 8.708, -3.848], [-7.696, 9.796, -3.848], [0.0, 4.354, -3.848], [1.539, 5.442, -3.848], [-4.618, 10.884, -2.309], [-6.157, 7.619, -2.309], [-1.539, 6.531, -2.309], [-3.079, 3.265, -2.309], [-4.618, 6.531, -2.309], [-3.079, 7.619, -2.309], [-7.696, 10.884, -2.309], [-6.157, 11.973, -2.309], [-1.539, 2.177, -2.309], [0.0, 3.265, -2.309], [-6.157, 8.708, -0.77], [-4.618, 9.796, -0.77], [-3.079, 4.354, -0.77], [-1.539, 5.442, -0.77], [-3.079, 8.708, -0.77], [-4.618, 5.442, -0.77], [-9.236, 8.708, -0.77], [-7.696, 9.796, -0.77], [0.0, 4.354, -0.77], [1.539, 5.442, -0.77], [-4.618, 10.884, 0.77], [-6.157, 7.619, 0.77], [-1.539, 6.531, 0.77], [-3.079, 3.265, 0.77], [-4.618, 6.531, 0.77], [-3.079, 7.619, 0.77], [-7.696, 10.884, 0.77], [-6.157, 11.973, 0.77], [-1.539, 2.177, 0.77], [0.0, 3.265, 0.77], [-6.157, 8.708, 2.309], [-4.618, 9.796, 2.309], [-3.079, 4.354, 2.309], [-1.539, 5.442, 2.309], [-3.079, 8.708, 2.309], [-4.618, 5.442, 2.309], [-9.236, 8.708, 2.309], [-7.696, 9.796, 2.309], [0.0, 4.354, 2.309], [1.539, 5.442, 2.309], [-4.618, 10.884, 3.848], [-6.157, 7.619, 3.848], [-1.539, 6.531, 3.848], [-3.079, 3.265, 3.848], [-4.618, 6.531, 3.848], [-3.079, 7.619, 3.848], [-7.696, 10.884, 3.848], [-6.157, 11.973, 3.848], [-1.539, 2.177, 3.848], [0.0, 3.265, 3.848], [-6.146, 8.721, 5.373], [-4.618, 9.813, 5.378], [-3.084, 4.348, 5.373], [-1.538, 5.419, 5.371], [-3.083, 8.711, 5.384], [-4.617, 5.436, 5.393], [-9.229, 8.722, 5.407], [-7.684, 9.813, 5.423], [0.012, 4.348, 5.4], [1.545, 5.449, 5.399], [-6.136, 7.61, 6.878], [-3.109, 3.237, 6.883], [-3.066, 7.591, 6.899], [-4.6, 10.92, 6.917], [-1.552, 6.5, 6.904], [-1.546, 2.193, 6.943], [-4.61, 6.516, 6.936], [0.018, 3.255, 6.97], [-7.662, 10.896, 6.998], [-6.143, 12.025, 6.983], [-4.556, 9.784, 8.353], [-6.059, 8.716, 8.374], [-1.591, 5.393, 8.395], [-3.071, 8.703, 8.416], [-3.096, 4.321, 8.403], [-0.023, 4.409, 8.48], [1.489, 5.548, 8.525], [-4.616, 5.452, 8.524], [-0.015, 0.13, 8.558], [-7.607, 9.802, 8.598], [-6.998, 11.279, 9.986], [-4.775, 7.036, 9.932], [-2.236, 2.435, 10.049], [-2.121, 6.177, 10.133], [-4.491, 10.362, 10.252], [-4.677, 4.352, 10.66], [-7.026, 8.67, 10.75], [0.009, 3.892, 10.983], [2.832, 4.325, 12.154], [-4.314, 8.593, 12.128], [-5.878, 6.444, 12.179], [-2.321, 4.262, 12.158], [-0.658, 6.419, 12.219], [1.325, 2.053, 12.313], [-6.836, 8.632, 13.482], [0.426, 4.314, 13.584], [-1.749, 8.643, 13.432], [-1.174, 2.172, 13.465], [-3.256, 6.451, 13.365], [-5.338, 10.843, 13.366], [2.914, 4.319, 14.843], [-2.216, 4.313, 14.842], [-4.288, 8.654, 14.796], [1.372, 2.132, 14.923], [-0.667, 6.483, 14.874], [-5.817, 6.472, 14.835], [-5.299, 10.837, 16.168], [-1.195, 2.126, 16.241], [-3.255, 6.478, 16.168], [0.338, 4.306, 16.256], [-1.714, 8.654, 16.166], [-6.836, 8.66, 16.2], [1.369, 2.128, 17.564], [-0.683, 6.483, 17.532], [-5.814, 6.482, 17.48], [2.905, 4.3, 17.572], [-2.218, 4.305, 17.576], [-4.279, 8.658, 17.523], [-6.854, 8.653, 18.931], [0.331, 4.293, 18.975], [-1.711, 8.668, 18.896], [-1.209, 2.118, 19.058], [-3.263, 6.504, 18.944], [-5.314, 10.828, 18.918]]}}, {"contact_face": "(103)", "contact_strains_percent": [3.5, -5.3], "area_angstrom2": 53.6, "formula": "C56Al30Si56Ti10", "electron_barrier_eV": 0.83, "hole_barrier_eV": 1.4, "interface_energy_J_per_m2": 2.41, "k_mesh": [4, 4, 1], "largest_force_eV_per_angstrom": 0.07, "relaxation_settled": true, "thickest_mixed_layer_angstrom": 1.1, "contact_atoms": 40, "contact_atoms_over_3.6_angstrom_from_the_semiconductors": 23, "structure_from_the_learned_potential": {"lattice_angstrom": [[6.157, 4.354, 0.0], [-6.157, 4.354, 0.0], [-0.79, 1.392, 33.738]], "species": ["Al", "Al", "Al", "Al", "Ti", "Ti", "Al", "Al", "Al", "Si", "C", "Al", "C", "C", "Si", "Si", "Si", "C", "Si", "Si", "Si", "C", "C", "C", "C", "Si", "Si", "C", "C", "C", "Si", "Si", "Si", "C", "C", "Si", "Si", "C", "Si", "C", "C", "Si", "Si", "C", "Si", "C", "Si", "C", "Si", "C", "Si", "C", "Si", "C", "Si", "C", "Si", "C", "Si", "C", "Si", "C", "Si", "C", "Si", "C", "Si", "C", "Si", "C", "Si", "C", "Si", "C", "Si", "C", "Si", "C", "Si", "C", "Si", "C", "Si", "C", "Si", "C", "Si", "C", "Si", "C", "Si", "C", "Si", "C", "Si", "C", "Si", "C", "Si", "C", "Si", "C", "Si", "C", "Si", "C", "C", "Si", "Si", "C", "Si", "C", "C", "Si", "C", "Si", "C", "Si", "C", "Si", "C", "Si", "Al", "Al", "Ti", "Ti", "Al", "Al", "Al", "Al", "Al", "Al", "Ti", "Ti", "Al", "Al", "Al", "Al", "Al", "Al", "Ti", "Ti", "Al", "Al", "Al", "Al", "Al", "Al", "Ti", "Ti", "Al", "Al"], "cartesian_positions_angstrom": [[-0.169, 6.181, -15.265], [-3.188, 4.007, -15.268], [1.694, 3.947, -14.78], [-1.292, 1.925, -14.611], [-2.636, 6.307, -13.961], [0.365, 8.344, -13.804], [2.068, 6.284, -13.802], [-0.707, 4.409, -13.292], [3.795, 4.486, -13.005], [-3.494, 4.386, -12.79], [-0.11, 3.332, -11.68], [1.53, 2.213, -11.663], [3.188, 3.257, -11.619], [0.014, 7.685, -11.592], [-1.466, 6.561, -11.53], [-1.571, 2.25, -11.506], [1.499, 6.606, -11.439], [-3.1, 3.27, -11.369], [3.09, 4.321, -10.071], [-0.022, 4.331, -10.065], [0.021, 0.026, -10.045], [1.53, 5.394, -10.027], [-1.544, 1.087, -10.026], [-1.523, 5.447, -9.998], [1.536, 1.093, -9.99], [-3.089, 4.409, -9.913], [1.535, 2.181, -8.486], [-0.007, 3.266, -8.493], [3.08, 3.271, -8.49], [0.007, 7.625, -8.486], [1.538, 6.524, -8.47], [-1.53, 6.546, -8.469], [-1.542, 2.179, -8.469], [-3.078, 3.262, -8.427], [1.537, 5.436, -6.933], [-0.005, 4.354, -6.944], [3.08, 4.353, -6.942], [-1.536, 1.084, -6.933], [0.008, 0.002, -6.939], [-1.54, 5.447, -6.93], [1.54, 1.099, -6.925], [-3.082, 4.359, -6.907], [1.538, 6.529, -5.39], [-0.002, 3.268, -5.395], [-1.537, 6.534, -5.39], [-3.079, 3.263, -5.378], [-1.538, 2.176, -5.39], [3.08, 3.268, -5.393], [1.538, 2.181, -5.389], [0.002, 7.622, -5.392], [-3.079, 4.354, -3.848], [1.539, 5.442, -3.848], [0.0, 0.0, -3.848], [-1.539, 5.442, -3.848], [0.0, 4.354, -3.848], [-1.539, 1.088, -3.848], [3.079, 4.354, -3.848], [1.539, 1.088, -3.848], [-1.539, 6.531, -2.309], [-3.079, 3.265, -2.309], [1.539, 2.177, -2.309], [0.0, 7.619, -2.309], [1.539, 6.531, -2.309], [0.0, 3.265, -2.309], [-1.539, 2.177, -2.309], [3.079, 3.265, -2.309], [-6.157, 4.354, -0.77], [-1.539, 5.442, -0.77], [3.079, 4.354, -0.77], [1.539, 1.088, -0.77], [-3.079, 4.354, -0.77], [1.539, 5.442, -0.77], [0.0, 4.354, -0.77], [-1.539, 1.088, -0.77], [1.539, 2.177, 0.77], [0.0, 7.619, 0.77], [-1.539, 2.177, 0.77], [3.079, 3.265, 0.77], [-1.539, 6.531, 0.77], [-3.079, 3.265, 0.77], [1.539, 6.531, 0.77], [0.0, 3.265, 0.77], [3.079, 4.354, 2.309], [1.539, 1.088, 2.309], [0.0, 4.354, 2.309], [-1.539, 1.088, 2.309], [-6.157, 4.354, 2.309], [-1.539, 5.442, 2.309], [-3.079, 4.354, 2.309], [1.539, 5.442, 2.309], [-1.539, 2.177, 3.848], [3.079, 3.265, 3.848], [1.539, 6.531, 3.848], [0.0, 3.265, 3.848], [1.539, 2.177, 3.848], [0.0, 7.619, 3.848], [-1.539, 6.531, 3.848], [-3.079, 3.265, 3.848], [-0.0, 4.358, 5.384], [-1.542, 1.084, 5.389], [-3.079, 4.344, 5.399], [1.537, 5.451, 5.415], [3.074, 4.362, 5.397], [-4.609, 5.437, 5.368], [0.004, 0.004, 5.381], [-1.546, 5.441, 5.385], [0.006, 3.22, 6.892], [1.561, 2.154, 6.909], [-1.546, 6.547, 6.918], [-0.005, 7.613, 6.911], [-1.551, 2.163, 6.944], [-3.071, 3.259, 6.957], [3.072, 3.283, 6.958], [1.536, 6.532, 6.987], [-4.58, 5.365, 8.378], [-0.08, 4.303, 8.407], [-1.502, 5.5, 8.436], [-0.014, 0.051, 8.427], [-1.541, 1.141, 8.512], [3.105, 4.398, 8.516], [1.46, 5.444, 8.559], [-3.001, 4.373, 8.541], [-0.384, 6.62, 9.798], [1.145, 2.199, 9.835], [-1.624, 2.483, 10.275], [1.414, 4.699, 10.523], [3.358, 2.716, 11.089], [-0.014, 0.269, 11.144], [2.033, 7.035, 11.561], [-1.126, 4.732, 11.658], [3.744, 4.934, 12.241], [0.663, 2.647, 12.31], [-3.66, 4.948, 12.771], [-0.575, 7.02, 12.722], [-1.879, 2.784, 13.388], [1.239, 4.943, 13.382], [-0.048, 0.588, 13.955], [3.084, 2.841, 13.939], [1.792, 7.227, 14.489], [-1.264, 5.039, 14.504], [0.536, 2.88, 15.091], [3.603, 5.103, 15.116], [-3.798, 5.133, 15.635], [-0.765, 7.288, 15.676], [-1.965, 3.006, 16.258], [1.066, 5.157, 16.224], [-0.163, 0.852, 16.795], [2.892, 3.068, 16.824], [-1.435, 5.258, 17.444], [1.659, 7.438, 17.33], [0.355, 3.068, 18.006], [3.468, 5.335, 18.004]]}, "structure_relaxed_in_r2scan": {"lattice_angstrom": [[6.157, 4.354, 0.0], [-6.157, 4.354, 0.0], [-0.81, 1.426, 33.739]], "species": ["Al", "Al", "Al", "Al", "Ti", "Ti", "Al", "Al", "Al", "Si", "C", "Al", "C", "C", "Si", "Si", "Si", "C", "Si", "Si", "Si", "C", "C", "C", "C", "Si", "Si", "C", "C", "C", "Si", "Si", "Si", "C", "C", "Si", "Si", "C", "Si", "C", "C", "Si", "Si", "C", "Si", "C", "Si", "C", "Si", "C", "Si", "C", "Si", "C", "Si", "C", "Si", "C", "Si", "C", "Si", "C", "Si", "C", "Si", "C", "Si", "C", "Si", "C", "Si", "C", "Si", "C", "Si", "C", "Si", "C", "Si", "C", "Si", "C", "Si", "C", "Si", "C", "Si", "C", "Si", "C", "Si", "C", "Si", "C", "Si", "C", "Si", "C", "Si", "C", "Si", "C", "Si", "C", "Si", "C", "C", "Si", "Si", "C", "Si", "C", "C", "Si", "C", "Si", "C", "Si", "C", "Si", "C", "Si", "Al", "Al", "Ti", "Ti", "Al", "Al", "Al", "Al", "Al", "Al", "Ti", "Ti", "Al", "Al", "Al", "Al", "Al", "Al", "Ti", "Ti", "Al", "Al", "Al", "Al", "Al", "Al", "Ti", "Ti", "Al", "Al"], "cartesian_positions_angstrom": [[-0.156, 6.198, -15.282], [-3.209, 4.012, -15.266], [1.692, 3.928, -14.764], [-1.333, 1.923, -14.605], [-2.621, 6.32, -13.929], [0.342, 8.329, -13.766], [2.03, 6.287, -13.817], [-0.71, 4.441, -13.268], [3.73, 4.508, -13.014], [-3.501, 4.365, -12.79], [-0.109, 3.341, -11.681], [1.531, 2.225, -11.652], [3.201, 3.261, -11.62], [0.02, 7.665, -11.561], [-1.459, 6.559, -11.516], [-1.569, 2.261, -11.49], [1.518, 6.603, -11.451], [-3.095, 3.274, -11.369], [3.091, 4.322, -10.064], [-0.02, 4.331, -10.056], [0.024, 0.021, -10.03], [1.533, 5.393, -10.027], [-1.54, 1.083, -10.026], [-1.524, 5.446, -9.991], [1.54, 1.092, -9.987], [-3.084, 4.406, -9.909], [1.536, 2.181, -8.483], [-0.005, 3.263, -8.49], [3.082, 3.268, -8.492], [0.005, 7.623, -8.479], [1.536, 6.522, -8.47], [-1.53, 6.543, -8.466], [-1.54, 2.181, -8.466], [-3.079, 3.258, -8.429], [1.538, 5.435, -6.934], [-0.004, 4.352, -6.94], [3.08, 4.35, -6.943], [-1.537, 1.083, -6.936], [0.008, 0.001, -6.933], [-1.541, 5.444, -6.929], [1.54, 1.096, -6.927], [-3.083, 4.356, -6.907], [1.538, 6.528, -5.39], [-0.001, 3.266, -5.393], [-1.538, 6.532, -5.389], [-3.079, 3.262, -5.379], [-1.538, 2.176, -5.39], [3.079, 3.267, -5.394], [1.539, 2.178, -5.39], [0.002, 7.62, -5.39], [-3.079, 4.354, -3.848], [1.539, 5.442, -3.848], [0.0, 0.0, -3.848], [-1.539, 5.442, -3.848], [0.0, 4.354, -3.848], [-1.539, 1.088, -3.848], [3.079, 4.354, -3.848], [1.539, 1.088, -3.848], [-1.539, 6.531, -2.309], [-3.079, 3.265, -2.309], [1.539, 2.177, -2.309], [0.0, 7.619, -2.309], [1.539, 6.531, -2.309], [0.0, 3.265, -2.309], [-1.539, 2.177, -2.309], [3.079, 3.265, -2.309], [-6.157, 4.354, -0.77], [-1.539, 5.442, -0.77], [3.079, 4.354, -0.77], [1.539, 1.088, -0.77], [-3.079, 4.354, -0.77], [1.539, 5.442, -0.77], [0.0, 4.354, -0.77], [-1.539, 1.088, -0.77], [1.539, 2.177, 0.77], [0.0, 7.619, 0.77], [-1.539, 2.177, 0.77], [3.079, 3.265, 0.77], [-1.539, 6.531, 0.77], [-3.079, 3.265, 0.77], [1.539, 6.531, 0.77], [0.0, 3.265, 0.77], [3.079, 4.354, 2.309], [1.539, 1.088, 2.309], [0.0, 4.354, 2.309], [-1.539, 1.088, 2.309], [-6.157, 4.354, 2.309], [-1.539, 5.442, 2.309], [-3.079, 4.354, 2.309], [1.539, 5.442, 2.309], [-1.539, 2.177, 3.848], [3.079, 3.265, 3.848], [1.539, 6.531, 3.848], [0.0, 3.265, 3.848], [1.539, 2.177, 3.848], [0.0, 7.619, 3.848], [-1.539, 6.531, 3.848], [-3.079, 3.265, 3.848], [-0.002, 4.353, 5.389], [-1.542, 1.083, 5.389], [-3.082, 4.345, 5.402], [1.536, 5.449, 5.413], [3.072, 4.363, 5.394], [-4.611, 5.442, 5.37], [0.004, 0.007, 5.372], [-1.548, 5.44, 5.384], [0.0, 3.218, 6.902], [1.558, 2.149, 6.913], [-1.547, 6.555, 6.906], [-0.006, 7.618, 6.889], [-1.556, 2.165, 6.938], [-3.069, 3.261, 6.966], [3.063, 3.288, 6.96], [1.533, 6.536, 6.974], [-4.575, 5.353, 8.384], [-0.094, 4.292, 8.433], [-1.495, 5.526, 8.429], [-0.009, 0.023, 8.427], [-1.546, 1.116, 8.501], [3.079, 4.418, 8.497], [1.43, 5.442, 8.552], [-2.982, 4.373, 8.566], [-0.31, 6.587, 9.766], [1.156, 2.164, 9.843], [-1.614, 2.404, 10.227], [1.446, 4.658, 10.54], [3.39, 2.686, 11.083], [0.018, 0.236, 11.139], [2.066, 7.024, 11.532], [-1.111, 4.697, 11.615], [3.777, 4.918, 12.256], [0.668, 2.638, 12.306], [-3.666, 4.94, 12.738], [-0.549, 7.004, 12.728], [-1.868, 2.783, 13.401], [1.255, 4.939, 13.39], [-0.029, 0.591, 13.959], [3.079, 2.833, 13.949], [1.797, 7.236, 14.508], [-1.26, 5.042, 14.493], [0.528, 2.892, 15.097], [3.607, 5.114, 15.111], [-3.795, 5.147, 15.65], [-0.767, 7.295, 15.687], [-1.992, 3.032, 16.244], [1.064, 5.176, 16.234], [-0.167, 0.879, 16.778], [2.872, 3.096, 16.827], [-1.439, 5.282, 17.469], [1.644, 7.464, 17.329], [0.311, 3.097, 18.02], [3.476, 5.364, 18.025]]}}], "notes_on_the_results": {"notes": ["the search could add or remove atoms at the chemical potentials given, as if from a reservoir, and the interface energy includes what that gained; had the two crystals been their only source, with pure elements left over, the same cells would give 2.47 J/m², or less if those elements reacted in turn"]}, "run_times": ["structure search with the learned potential PET-MAD, 2 runs (152 to 189 atoms): 1,097 to 1,103 s each on 16 vCPUs (AMD EPYC).", "r²SCAN relaxation in our DFT code, 2 runs (152 to 189 atoms): 75 to 180 s each on 16 vCPUs (AMD EPYC).", "r²SCAN single point in our DFT code (189 atoms): 361 s on 16 vCPUs (AMD EPYC).", "r²SCAN single point in our DFT code (152 atoms): 88 s on 16 vCPUs (Intel Xeon)."]}